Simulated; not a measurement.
{"formula": "CeRu4P12", "space_group": "Im-3", "property": "a calculation that gave no result", "of": "a magnetic insulator's quasiparticle gap, and each spin's band edges", "method": {"name": "spin-polarised G₀W₀, starting from the crystal as relaxed in r²SCAN", "program": "VASP 6.6.1", "settings": {"start": "HSE06"}, "in_general": "One step of many-body perturbation theory corrects each spin's band edges, in the ground state's magnetic order. Multiplets and phonons are left out, as is spin–orbit coupling unless named. Against 15 magnets' measured, mostly optical gaps, G₀W₀ from r²SCAN missed by 0.35 eV on average. From HSE06 it was near for Mn²⁺, and otherwise 0.8–1.8 eV too wide. In one more, nearly gapless in r²SCAN, both were far too narrow. VASP calculates every self-energy. Our own scripts extrapolate its results in mesh and basis, carry the basis's effect from state to state by a fit, interpolate between k-points, and add spin–orbit shifts from r²SCAN+U, or else PBEsol+U."}, "notes": ["Its times may leave out other runs that it had begun."], "structure": {"cell": {"a": 8.065}, "sites": [["Ce", "2a", 0, 0, 0], ["Ru", "8c", 0.25, 0.25, 0.25], ["P", "24g", 0, 0.1436, 0.3567]], "relaxed_in": "r²SCAN", "starting_structure": "a calculated one from the Materials Project"}, "notes_on_the_results": {"notes": ["In so large a cell the basis's effect is found with parallel spins, and with those r²SCAN+U left no gap."]}, "run_times": {"this_calculation": ["VASP, ground state for G₀W₀, unfinished (17 atoms, 1 k-point): 5.7 min on 16 vCPUs (Intel Xeon)."]}}